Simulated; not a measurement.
{"formula": "Y6GeSb3Se2", "space_group": "C2/m", "property": "Mössbauer parameters", "of": {"nucleus": "121Sb"}, "method": {"name": "r²SCAN+rVV10", "program": "our DFT code", "known_error": "In our tests its isomer shifts missed 16 measured ones by 0.5 mm/s on average, and its quadrupole couplings missed 83 measured ones of various elements, three of them Sb's, by 10% in the median."}, "notes": ["The parameters are for atoms at rest. Velocities are for the γ ray of 37.13 keV. The coupling is eQVzz, for the ground level's tabulated quadrupole moment Q of −543 mb (Stone, IAEA, INDC(NDS)-0833, 2021). A site's number counts its element's sites in the structure's order.", "The isomer shift is against InSb, from the density at the nucleus by a straight line that is fitted to the measured shifts of 16 sites. In our tests that line put InSb itself at +0.47 mm/s, and not at zero. How well it ranks similar crystals hasn't been tested.", "Spin–orbit coupling is left out, which can move the gradients at and beside Sb. In our tests it moved some heavy elements' by next to nothing, and Bi's in Bi₂Se₃ by over half.", "Where the asymmetry is near 1, the signs and Vzz's axis say little."], "caution": "Some of these results are doubtful; see the notes after them.", "structure": {"cell": {"a": 7.335, "b": 12.709, "c": 7.347, "beta": 109.37}, "sites": [["Y", "4i", 0.2444, 0, 0.7604], ["Y", "8j", 0.2415, 0.1622, 0.2373], ["Ge", "2a", 0, 0, 0], ["Sb", "2d", 0, 0.5, 0.5], ["Sb", "4h", 0, 0.1702, 0.5], ["Se", "4g", 0, 0.3343, 0]], "relaxed_in": "r²SCAN+rVV10", "starting_structure": "a calculated one from the Alexandria database"}, "values": {"sites": {"Sb1": {"isomer_shift_mm_per_s": 1.57, "quadrupole_coupling_mm_per_s": -2.16, "Vzz_1e21_V_per_m2": 4.93, "asymmetry": 0.19, "Vzz_axis": "towards a neighbouring Y"}, "Sb2": {"isomer_shift_mm_per_s": 1.57, "quadrupole_coupling_mm_per_s": 1.18, "Vzz_1e21_V_per_m2": 2.69, "asymmetry": 0.98}}, "mean_isomer_shift_mm_per_s": 1.57}, "ground_state": {"method": "r²SCAN+rVV10", "program": "our DFT code", "energy_above_hull_meV_per_atom": 15, "magnetic_order": "none"}, "repeats": [{"of": "a Mössbauer calculation", "report": ["Mössbauer parameters of ¹²¹Sb, by VASP in r²SCAN+rVV10, for the crystal at rest and without moments. Every atom is held where it was in our DFT code's calculation of the quadrupole splitting.", "Sb1: quadrupole coupling eQVzz −2.17 mm/s, from Vzz = +4.96 towards a neighbouring Y and η = 0.19.", "Sb2: quadrupole coupling eQVzz ±1.19 mm/s, from Vzz = ±2.72 and η = 0.98.", "Vzz is in 10²¹ V/m², and the coupling is for Q = −543 mb.", "Spin–orbit coupling is left out, which can move the gradients at and beside Sb.", "By ABINIT in r²SCAN, with every atom held where it was in our DFT code's calculation, the isomer shift of ¹²¹Sb is +1.84 mm/s at Sb1 and +1.84 mm/s at Sb2, with a mean of +1.84. ABINIT freezes the core electrons, so it has a straight-line calibration of its own, which misses 16 measured sites by 0.62 mm/s on average.", "ABINIT's shift is for our DFT code's structure, and comes from a line of its own, fitted to nearly the same measured crystals. It leaves out the dispersion correction. The number of sites follows from the structure, which the repeat holds, so it isn't checked."]}], "notes_on_the_results": {"notes": ["At Sb2 the asymmetry is so near 1 that the quadrupole coupling and Vzz have no sign.", "By Löwdin's projections, Sb1's valence shell holds 1.50 s and 4.00 p electrons, of which the p orbital along the axis of Vzz holds 1.32 electrons, and the two across it 1.34 each on average; Sb2's valence shell holds 1.51 s and 4.00 p electrons, of which the p orbital along the axis of Vzz holds 1.33 electrons, and the two across it 1.33 each on average. These counts move charge from anions to cations, so they compare only between sites with like neighbours, and to about 0.03 electron. In our tests an imbalance of under 0.2 electron followed the gradient poorly. In a few test crystals an s electron was worth about −19 mm/s of shift, and a p electron +1."]}, "run_times": {"this_property": ["Our DFT code, r²SCAN+rVV10 single point with electric field gradients, 2 runs (12 atoms): 21 s (288 k-points) and 32 s (576 k-points) on 16 vCPUs (AMD EPYC).", "Our DFT code, r²SCAN+rVV10 single point (12 atoms, 288 k-points): 26 s on 16 vCPUs (AMD EPYC).", "Together these used 21 vCPU-minutes."]}}